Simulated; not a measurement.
{"material": "amorphous NbTaO₅ on InP", "family": "amorphous insulators on silicon, germanium and other cubic channels", "design": {"channel": "InP", "host": "Ta", "guest": "Nb", "share": 0.5, "nitrogen": 0}, "what": "one periodic stack of amorphous NbTaO₅ and InP(001), with two interfaces", "formula": "In48Nb19Ta19O107P40", "method": "A stack is periodic, with two abrupt interfaces on InP(001), and has no native oxide, interlayer, hydrogen or fixed charge. Both of the channel's faces end in In. The insulator has just enough extra anions to take the electrons of the faces' cut bonds. The insulator was melted and quenched between the faces by the learned potential PET-MAD, with every mass set to 25 u, under restraints that keep the channel whole, its back bonds free of anions, the anions apart and the film unpolarised. Then r²SCAN relaxed it for up to about eight steps at one k-point, with the channel's inner planes held, and lined up the two sides by the potentials at their atoms. The insulator's edges are medians over 6 cells of the glass alone, which PET-MAD quenched and r²SCAN relaxed. They are from PBE0 with 1/ε∞ of exact exchange, in one snapshot of PET-MAD's zero-point and 300 K vibrations. The channel's edges are HSE06's at r²SCAN's lattice, with the valence edge raised as spin–orbit coupling raises r²SCAN's. The code is our DFT code, but for the channel's lattice and spin–orbit shift and the glass's ε∞, which are VASP's.", "check_against_measurements": {"summary": "This method failed its check, against internal photoemission from one group on 12 channels and photoemission from seven groups on silicon. Between channels, a change in the insulator's conduction edge over the channel's valence edge was 0.68 eV off (root mean square), where 0.5 was allowed and predicting no change gives 0.70. A change of insulator was 0.69 eV off for electrons, against 0.64, and 0.87 for holes, against 0.92. Without silica, both were about twice as far off as predicting no change. Against internal photoemission, the conduction edges of insulators other than silica lay 0.5 eV too low on silicon, on average, and 0.5 eV too high on germanium. Barriers for holes were 0.7 eV too high on average, and Al₂O₃'s and HfO₂'s on silicon 0.9 to 2.3 eV too high. Nine of the alloy channels weren't compared, SiGe among them. The channel's gap, which the barrier for electrons subtracts, is unchecked, as are the density, the permittivity and the bonds.", "properties": {}}, "caveats": ["The potential feels no long-range field, and it sets where the ions near the interface end up, and so the interface's dipole. Melting eight pairs again in r²SCAN moved their mean barriers by up to 0.7 eV, and the standard errors leave that out.", "A stack has a gap if r²SCAN gives it over 0.3 eV at its one k-point. The others are averaged in, and the mean is unsound if they are the majority.", "By our own rule, a cell is partly crystallised if its cations' strongest Bragg peak is over half a perfect crystal's. Glassy ones have 0.15 to 0.4 of it, and some lie between.", "The hybrid's gaps of these glasses can miss those of real films by about 2 eV either way. Silica's is 9.9 eV against a measured 8.9 (Afanas'ev and Stesmans, 2000)."], "this_stack": {"electron_barrier_ev": 1.126, "hole_barrier_ev": 2.634, "r2scan_gap_at_one_k_point_ev": 1.621}, "mean_of_all_stacks": {"electron_barrier_ev": 1.304, "hole_barrier_ev": 2.455, "percent_with_a_gap": 100.0}, "partly_crystallised": false, "strongest_bragg_peak_of_the_cations": 0.272, "mean_atom_of_the_channel_faces": {"bonds_to_insulator_anions": 2.5, "bonds_to_insulator_cations": 0.0, "bonds_along_the_face": 0.0, "share_with_under_four_bonds": 0.0}, "largest_force_left_ev_angstrom": 0.501, "quench_ps": 13.8, "structure_from_learned_potential": {"lattice_angstrom": [[11.81, 0.0, 0.0], [0.0, 11.81, 0.0], [0.0, 0.0, 34.256]], "sites_fractional": [["In", 0.0299, 0.0211, 0.4298], ["In", 0.2538, 0.2516, 0.4315], ["In", 0.0093, 0.5265, 0.4224], ["In", 0.244, 0.7574, 0.429], ["In", 0.4462, 0.9771, 0.4365], ["In", 0.793, 0.2845, 0.4407], ["In", 0.4703, 0.4808, 0.4381], ["In", 0.7294, 0.7328, 0.4333], ["P", 0.1313, 0.3799, 0.3869], ["P", 0.3702, 0.1217, 0.3867], ["P", 0.1272, 0.8828, 0.3837], ["P", 0.3739, 0.623, 0.3902], ["P", 0.6312, 0.3799, 0.3931], ["P", 0.8771, 0.1321, 0.3936], ["P", 0.6129, 0.8783, 0.3953], ["P", 0.8656, 0.6357, 0.3843], ["In", 0.0011, 0.2514, 0.3459], ["In", 0.2526, 0.0032, 0.3422], ["In", 0.0003, 0.7556, 0.3438], ["In", 0.2547, 0.5024, 0.3439], ["In", 0.5064, 0.2542, 0.3483], ["In", 0.7474, 0.0006, 0.3492], ["In", 0.5007, 0.7501, 0.347], ["In", 0.7449, 0.4964, 0.3454], ["P", 0.125, 0.125, 0.3017], ["P", 0.375, 0.375, 0.3017], ["P", 0.125, 0.625, 0.3017], ["P", 0.375, 0.875, 0.3017], ["P", 0.625, 0.125, 0.3017], ["P", 0.875, 0.375, 0.3017], ["P", 0.625, 0.625, 0.3017], ["P", 0.875, 0.875, 0.3017], ["In", 0.0, 0.0, 0.2586], ["In", 0.25, 0.25, 0.2586], ["In", 0.0, 0.5, 0.2586], ["In", 0.25, 0.75, 0.2586], ["In", 0.5, 0.0, 0.2586], ["In", 0.75, 0.25, 0.2586], ["In", 0.5, 0.5, 0.2586], ["In", 0.75, 0.75, 0.2586], ["P", 0.125, 0.375, 0.2155], ["P", 0.375, 0.125, 0.2155], ["P", 0.125, 0.875, 0.2155], ["P", 0.375, 0.625, 0.2155], ["P", 0.625, 0.375, 0.2155], ["P", 0.875, 0.125, 0.2155], ["P", 0.625, 0.875, 0.2155], ["P", 0.875, 0.625, 0.2155], ["In", 0.0, 0.25, 0.1724], ["In", 0.25, 0.0, 0.1724], ["In", 0.0, 0.75, 0.1724], ["In", 0.25, 0.5, 0.1724], ["In", 0.5, 0.25, 0.1724], ["In", 0.75, 0.0, 0.1724], ["In", 0.5, 0.75, 0.1724], ["In", 0.75, 0.5, 0.1724], ["P", 0.125, 0.125, 0.1293], ["P", 0.375, 0.375, 0.1293], ["P", 0.125, 0.625, 0.1293], ["P", 0.375, 0.875, 0.1293], ["P", 0.625, 0.125, 0.1293], ["P", 0.875, 0.375, 0.1293], ["P", 0.625, 0.625, 0.1293], ["P", 0.875, 0.875, 0.1293], ["In", 0.9997, 0.0048, 0.0861], ["In", 0.2482, 0.2526, 0.0864], ["In", 0.9993, 0.5089, 0.0853], ["In", 0.2445, 0.7529, 0.0843], ["In", 0.502, 0.9961, 0.0865], ["In", 0.7556, 0.2466, 0.0873], ["In", 0.503, 0.4983, 0.0863], ["In", 0.7476, 0.7521, 0.0863], ["P", 0.1414, 0.3966, 0.0445], ["P", 0.3701, 0.1195, 0.0457], ["P", 0.1211, 0.8883, 0.0411], ["P", 0.3865, 0.6333, 0.0461], ["P", 0.6348, 0.3723, 0.0454], ["P", 0.8844, 0.1362, 0.0412], ["P", 0.63, 0.8773, 0.0423], ["P", 0.8786, 0.6425, 0.0405], ["In", 0.0061, 0.2821, 0.0052], ["In", 0.2816, 0.9789, 0.9966], ["In", 0.9681, 0.7998, 0.9971], ["In", 0.2906, 0.4988, 0.9998], ["In", 0.5176, 0.2304, 0.0088], ["In", 0.7499, 0.0126, 0.0009], ["In", 0.4974, 0.7618, 0.9971], ["In", 0.7468, 0.5129, 0.0045], ["Ta", 0.5813, 0.5883, 0.9312], ["O", 0.0865, 0.0624, 0.6364], ["O", 0.5562, 0.3258, 0.908], ["O", 0.499, 0.5861, 0.5505], ["O", 0.7817, 0.3747, 0.8649], ["Ta", 0.0822, 0.2298, 0.5077], ["O", 0.4224, 0.2902, 0.8305], ["O", 0.8093, 0.7643, 0.9092], ["Nb", 0.2126, 0.4757, 0.5085], ["O", 0.2509, 0.602, 0.951], ["Nb", 0.9391, 0.7365, 0.6575], ["O", 0.7821, 0.1064, 0.8954], ["Ta", 0.4112, 0.3159, 0.9284], ["O", 0.1754, 0.9332, 0.8525], ["O", 0.162, 0.6188, 0.5348], ["O", 0.6181, 0.5871, 0.8762], ["O", 0.0688, 0.7553, 0.9506], ["O", 0.2808, 0.7251, 0.893], ["O", 0.3029, 0.1029, 0.5983], ["O", 0.9295, 0.6044, 0.5077], ["Nb", 0.9888, 0.7721, 0.4894], ["O", 0.6836, 0.7929, 0.7643], ["Nb", 0.3261, 0.5333, 0.7555], ["Ta", 0.1419, 0.2679, 0.9111], ["O", 0.4038, 0.5626, 0.8526], ["O", 0.9073, 0.4639, 0.571], ["O", 0.8579, 0.8898, 0.8043], ["O", 0.3018, 0.4569, 0.5567], ["O", 0.8433, 0.7955, 0.4729], ["O", 0.6572, 0.9431, 0.9343], ["O", 0.1292, 0.2403, 0.9642], ["O", 0.0656, 0.5712, 0.8006], ["O", 0.0254, 0.7023, 0.7004], ["O", 0.0327, 0.4006, 0.7267], ["O", 0.1625, 0.5376, 0.8693], ["Ta", 0.5148, 0.2427, 0.4888], ["O", 0.2228, 0.9426, 0.9353], ["O", 0.7001, 0.2061, 0.7105], ["Ta", 0.5479, 0.6158, 0.8276], ["O", 0.0364, 0.9174, 0.4778], ["O", 0.345, 0.8595, 0.4602], ["O", 0.8389, 0.128, 0.6511], ["O", 0.5578, 0.1275, 0.8833], ["O", 0.455, 0.9472, 0.9768], ["O", 0.9194, 0.9656, 0.7195], ["O", 0.7165, 0.3588, 0.7722], ["Nb", 0.698, 0.2278, 0.888], ["O", 0.3052, 0.7946, 0.9876], ["O", 0.466, 0.0967, 0.4814], ["O", 0.4921, 0.2505, 0.5458], ["O", 0.877, 0.4351, 0.4523], ["Ta", 0.048, 0.6661, 0.7577], ["O", 0.716, 0.6019, 0.5653], ["O", 0.3923, 0.4815, 0.708], ["O", 0.843, 0.6149, 0.6356], ["O", 0.4417, 0.607, 0.7795], ["O", 0.6288, 0.1177, 0.978], ["Ta", 0.8659, 0.4189, 0.9254], ["O", 0.0562, 0.8009, 0.7828], ["O", 0.4232, 0.3064, 0.4476], ["O", 0.2881, 0.4106, 0.7846], ["O", 0.1034, 0.1179, 0.5475], ["Nb", 0.2638, 0.2636, 0.8143], ["O", 0.1178, 0.1178, 0.8941], ["O", 0.5396, 0.4273, 0.4949], ["O", 0.6287, 0.5796, 0.7105], ["O", 0.6651, 0.2088, 0.828], ["O", 0.6686, 0.5539, 0.7987], ["Ta", 0.6881, 0.2043, 0.7665], ["Nb", 0.7908, 0.5054, 0.5998], ["Nb", 0.9289, 0.4522, 0.5086], ["O", 0.2004, 0.8817, 0.5822], ["O", 0.6447, 0.4038, 0.5854], ["Nb", 0.504, 0.1493, 0.8292], ["O", 0.2272, 0.307, 0.4929], ["O", 0.0091, 0.1668, 0.7074], ["O", 0.9334, 0.254, 0.4929], ["Nb", 0.7429, 0.6776, 0.7359], ["O", 0.9958, 0.3307, 0.9066], ["O", 0.7991, 0.7503, 0.6936], ["Ta", 0.8871, 0.0123, 0.77], ["O", 0.5212, 0.7305, 0.936], ["O", 0.0777, 0.4745, 0.4758], ["O", 0.8651, 0.1778, 0.7669], ["O", 0.9469, 0.5458, 0.9022], ["O", 0.7673, 0.2936, 0.9332], ["O", 0.9437, 0.9461, 0.8771], ["O", 0.8682, 0.5704, 0.8315], ["O", 0.911, 0.4146, 0.9786], ["O", 0.6635, 0.2269, 0.4765], ["O", 0.2065, 0.6299, 0.7437], ["Ta", 0.2594, 0.0362, 0.8852], ["Nb", 0.7232, 0.2469, 0.658], ["O", 0.4211, 0.395, 0.6161], ["O", 0.0678, 0.3712, 0.5361], ["Ta", 0.2206, 0.7712, 0.9421], ["Nb", 0.6602, 0.9, 0.8117], ["Ta", 0.0152, 0.5949, 0.8553], ["O", 0.084, 0.6944, 0.4519], ["O", 0.2902, 0.6646, 0.5961], ["Nb", 0.0119, 0.279, 0.7534], ["O", 0.1225, 0.1491, 0.4588], ["O", 0.8016, 0.3707, 0.6415], ["Nb", 0.9626, 0.0539, 0.6723], ["Nb", 0.3943, 0.5496, 0.5873], ["O", 0.4074, 0.9875, 0.8989], ["O", 0.2642, 0.397, 0.915], ["O", 0.5966, 0.5993, 0.9889], ["O", 0.6137, 0.1882, 0.6225], ["O", 0.7384, 0.5209, 0.9405], ["O", 0.8683, 0.9207, 0.9668], ["O", 0.9407, 0.8912, 0.6496], ["O", 0.5942, 0.3658, 0.668], ["O", 0.4446, 0.504, 0.9259], ["O", 0.0224, 0.7909, 0.5443], ["Ta", 0.5321, 0.3027, 0.5945], ["O", 0.7113, 0.9192, 0.86], ["O", 0.1695, 0.3082, 0.8507], ["O", 0.9317, 0.3657, 0.7969], ["O", 0.0535, 0.6952, 0.6181], ["O", 0.7609, 0.4381, 0.5144], ["O", 0.1548, 0.2322, 0.7734], ["O", 0.3178, 0.5229, 0.4744], ["Ta", 0.1732, 0.0389, 0.5898], ["Nb", 0.5252, 0.0284, 0.9374], ["O", 0.5641, 0.7693, 0.8267], ["Ta", 0.1426, 0.7287, 0.5748], ["O", 0.5314, 0.1808, 0.7725], ["Nb", 0.8097, 0.9093, 0.9095], ["Ta", 0.5267, 0.5018, 0.6787], ["Ta", 0.027, 0.8993, 0.8343], ["O", 0.6454, 0.6336, 0.4756], ["O", 0.8829, 0.6271, 0.7547], ["Ta", 0.6382, 0.5379, 0.5179], ["O", 0.5302, 0.992, 0.8148], ["Nb", 0.8004, 0.4375, 0.8145], ["O", 0.3975, 0.3626, 0.9824], ["O", 0.0315, 0.7475, 0.8582], ["O", 0.0221, 0.031, 0.7987], ["O", 0.3063, 0.1985, 0.9034], ["O", 0.7185, 0.0319, 0.7756], ["O", 0.4981, 0.5899, 0.6361], ["Nb", 0.3005, 0.562, 0.8943], ["O", 0.4458, 0.1726, 0.9539], ["O", 0.3177, 0.1098, 0.8324]]}, "structure_after_r2scan": {"lattice_angstrom": [[11.81, 0.0, 0.0], [0.0, 11.81, 0.0], [0.0, 0.0, 34.256]], "sites_fractional": [["In", 0.0269, 0.0172, 0.432], ["In", 0.2577, 0.2429, 0.4311], ["In", 0.017, 0.5161, 0.422], ["In", 0.2398, 0.7517, 0.4282], ["In", 0.4457, 0.9669, 0.4349], ["In", 0.7719, 0.2866, 0.4353], ["In", 0.4723, 0.4797, 0.4376], ["In", 0.7293, 0.7222, 0.4326], ["P", 0.1369, 0.3721, 0.3859], ["P", 0.3721, 0.1145, 0.3858], ["P", 0.1227, 0.8814, 0.3845], ["P", 0.374, 0.6213, 0.3897], ["P", 0.6247, 0.3844, 0.3905], ["P", 0.8747, 0.1294, 0.3944], ["P", 0.6164, 0.8734, 0.3956], ["P", 0.8696, 0.6287, 0.3854], ["In", 0.9995, 0.2482, 0.3464], ["In", 0.2492, 0.9995, 0.3423], ["In", 0.9983, 0.753, 0.3441], ["In", 0.2549, 0.5015, 0.3437], ["In", 0.5029, 0.2505, 0.3476], ["In", 0.7484, 0.9992, 0.3492], ["In", 0.5002, 0.7494, 0.3469], ["In", 0.7473, 0.4978, 0.3444], ["P", 0.125, 0.125, 0.3017], ["P", 0.375, 0.375, 0.3017], ["P", 0.125, 0.625, 0.3017], ["P", 0.375, 0.875, 0.3017], ["P", 0.625, 0.125, 0.3017], ["P", 0.875, 0.375, 0.3017], ["P", 0.625, 0.625, 0.3017], ["P", 0.875, 0.875, 0.3017], ["In", 0.0, 0.0, 0.2586], ["In", 0.25, 0.25, 0.2586], ["In", 0.0, 0.5, 0.2586], ["In", 0.25, 0.75, 0.2586], ["In", 0.5, 0.0, 0.2586], ["In", 0.75, 0.25, 0.2586], ["In", 0.5, 0.5, 0.2586], ["In", 0.75, 0.75, 0.2586], ["P", 0.125, 0.375, 0.2155], ["P", 0.375, 0.125, 0.2155], ["P", 0.125, 0.875, 0.2155], ["P", 0.375, 0.625, 0.2155], ["P", 0.625, 0.375, 0.2155], ["P", 0.875, 0.125, 0.2155], ["P", 0.625, 0.875, 0.2155], ["P", 0.875, 0.625, 0.2155], ["In", 0.0, 0.25, 0.1724], ["In", 0.25, 0.0, 0.1724], ["In", 0.0, 0.75, 0.1724], ["In", 0.25, 0.5, 0.1724], ["In", 0.5, 0.25, 0.1724], ["In", 0.75, 0.0, 0.1724], ["In", 0.5, 0.75, 0.1724], ["In", 0.75, 0.5, 0.1724], ["P", 0.125, 0.125, 0.1293], ["P", 0.375, 0.375, 0.1293], ["P", 0.125, 0.625, 0.1293], ["P", 0.375, 0.875, 0.1293], ["P", 0.625, 0.125, 0.1293], ["P", 0.875, 0.375, 0.1293], ["P", 0.625, 0.625, 0.1293], ["P", 0.875, 0.875, 0.1293], ["In", 0.997, 0.0043, 0.0865], ["In", 0.2499, 0.2502, 0.0866], ["In", 0.001, 0.505, 0.0849], ["In", 0.2449, 0.7502, 0.0842], ["In", 0.5015, 0.9957, 0.0861], ["In", 0.755, 0.2461, 0.0866], ["In", 0.5022, 0.4975, 0.0868], ["In", 0.7476, 0.7516, 0.0856], ["P", 0.1411, 0.389, 0.0427], ["P", 0.364, 0.1134, 0.0443], ["P", 0.1102, 0.8801, 0.0409], ["P", 0.385, 0.6282, 0.0447], ["P", 0.6259, 0.3654, 0.0442], ["P", 0.8775, 0.1261, 0.0393], ["P", 0.6236, 0.8727, 0.0409], ["P", 0.8737, 0.6324, 0.0397], ["In", 0.0056, 0.2679, 0.0059], ["In", 0.2662, 0.969, 0.9973], ["In", 0.9581, 0.7884, 0.9957], ["In", 0.2931, 0.4882, 0.999], ["In", 0.5129, 0.2196, 0.0063], ["In", 0.7399, 0.0046, 0.9974], ["In", 0.4895, 0.7575, 0.9948], ["In", 0.7323, 0.5089, 0.0045], ["Ta", 0.5906, 0.6008, 0.9256], ["O", 0.0777, 0.0158, 0.6362], ["O", 0.5545, 0.2949, 0.9042], ["O", 0.5142, 0.5847, 0.5482], ["O", 0.7335, 0.318, 0.8419], ["Ta", 0.1019, 0.2136, 0.5109], ["O", 0.4133, 0.2451, 0.8232], ["O", 0.7268, 0.7209, 0.9151], ["Nb", 0.222, 0.4611, 0.5083], ["O", 0.2515, 0.5904, 0.9504], ["Nb", 0.9416, 0.6784, 0.6578], ["O", 0.7612, 0.0701, 0.8919], ["Ta", 0.4092, 0.3034, 0.9252], ["O", 0.1383, 0.9048, 0.8568], ["O", 0.1723, 0.6018, 0.5349], ["O", 0.6144, 0.5639, 0.8692], ["O", 0.0613, 0.7385, 0.9506], ["O", 0.2799, 0.7166, 0.8927], ["O", 0.3069, 0.081, 0.6075], ["O", 0.9398, 0.5776, 0.5087], ["Nb", 0.9864, 0.7532, 0.4904], ["O", 0.6736, 0.7417, 0.7587], ["Nb", 0.3162, 0.4833, 0.7479], ["Ta", 0.1381, 0.2709, 0.9042], ["O", 0.3971, 0.5372, 0.8485], ["O", 0.8987, 0.401, 0.5652], ["O", 0.8312, 0.8437, 0.8037], ["O", 0.3241, 0.4453, 0.5538], ["O", 0.8368, 0.7642, 0.4776], ["O", 0.6315, 0.9263, 0.933], ["O", 0.0998, 0.2459, 0.9551], ["O", 0.0524, 0.5213, 0.8043], ["O", 0.0186, 0.6391, 0.7016], ["O", 0.0404, 0.3374, 0.7198], ["O", 0.1665, 0.5284, 0.8715], ["Ta", 0.5077, 0.2326, 0.4877], ["O", 0.2001, 0.9323, 0.9351], ["O", 0.6839, 0.1516, 0.7046], ["Ta", 0.5385, 0.5735, 0.8218], ["O", 0.0228, 0.8998, 0.4768], ["O", 0.3441, 0.8509, 0.4591], ["O", 0.8288, 0.07, 0.6471], ["O", 0.54, 0.0982, 0.8789], ["O", 0.4379, 0.9408, 0.9767], ["O", 0.9026, 0.9091, 0.7174], ["O", 0.6967, 0.3081, 0.7646], ["Nb", 0.6861, 0.1953, 0.8796], ["O", 0.2933, 0.7861, 0.9872], ["O", 0.4565, 0.0885, 0.4791], ["O", 0.4816, 0.2338, 0.5457], ["O", 0.8947, 0.406, 0.4492], ["Ta", 0.0328, 0.6093, 0.7613], ["O", 0.7293, 0.5612, 0.5635], ["O", 0.3786, 0.4528, 0.6977], ["O", 0.8618, 0.5573, 0.6317], ["O", 0.4349, 0.5453, 0.7735], ["O", 0.6205, 0.1101, 0.9728], ["Ta", 0.8652, 0.4155, 0.9272], ["O", 0.0301, 0.7495, 0.7826], ["O", 0.4289, 0.3012, 0.4447], ["O", 0.2834, 0.3491, 0.7711], ["O", 0.1215, 0.1016, 0.5509], ["Nb", 0.2528, 0.2245, 0.8096], ["O", 0.1018, 0.1185, 0.8879], ["O", 0.5377, 0.4125, 0.4965], ["O", 0.6191, 0.5215, 0.7055], ["O", 0.6518, 0.1403, 0.8218], ["O", 0.666, 0.5208, 0.7899], ["Ta", 0.6711, 0.1546, 0.7612], ["Nb", 0.7926, 0.4548, 0.5965], ["Nb", 0.9391, 0.425, 0.5056], ["O", 0.2098, 0.8611, 0.5818], ["O", 0.6394, 0.3711, 0.5818], ["Nb", 0.4885, 0.1004, 0.8242], ["O", 0.2449, 0.2913, 0.4929], ["O", 0.9924, 0.1072, 0.7058], ["O", 0.9531, 0.2379, 0.4988], ["Nb", 0.7282, 0.6166, 0.7345], ["O", 0.0074, 0.3714, 0.8931], ["O", 0.7986, 0.6789, 0.6923], ["Ta", 0.8686, 0.9621, 0.7668], ["O", 0.4966, 0.7233, 0.9327], ["O", 0.088, 0.455, 0.4744], ["O", 0.8463, 0.1251, 0.7638], ["O", 0.9328, 0.5579, 0.9119], ["O", 0.7932, 0.2819, 0.9119], ["O", 0.9056, 0.8863, 0.8773], ["O", 0.8632, 0.498, 0.8401], ["O", 0.9003, 0.3905, 0.979], ["O", 0.6553, 0.215, 0.474], ["O", 0.1926, 0.5799, 0.7458], ["Ta", 0.2288, 0.0169, 0.8841], ["Nb", 0.7156, 0.1917, 0.6526], ["O", 0.4248, 0.3855, 0.6173], ["O", 0.0908, 0.361, 0.5366], ["Ta", 0.2125, 0.7572, 0.9419], ["Nb", 0.6449, 0.8534, 0.8066], ["Ta", 0.007, 0.5402, 0.8626], ["O", 0.0824, 0.6809, 0.452], ["O", 0.3035, 0.6506, 0.5941], ["Nb", 0.0025, 0.2241, 0.7486], ["O", 0.1313, 0.1361, 0.4603], ["O", 0.7958, 0.3157, 0.6373], ["Nb", 0.9501, 0.995, 0.6696], ["Nb", 0.4113, 0.5414, 0.5848], ["O", 0.381, 0.9738, 0.8986], ["O", 0.2682, 0.3888, 0.912], ["O", 0.604, 0.6136, 0.9835], ["O", 0.6113, 0.1458, 0.6141], ["O", 0.7252, 0.4916, 0.9402], ["O", 0.8427, 0.8913, 0.9623], ["O", 0.9347, 0.8351, 0.6495], ["O", 0.5837, 0.314, 0.6594], ["O", 0.4553, 0.4983, 0.9215], ["O", 0.0293, 0.7705, 0.5449], ["Ta", 0.5254, 0.275, 0.595], ["O", 0.6825, 0.8717, 0.8573], ["O", 0.1712, 0.3016, 0.8433], ["O", 0.9182, 0.3208, 0.7855], ["O", 0.0657, 0.6629, 0.6185], ["O", 0.7642, 0.4202, 0.5052], ["O", 0.1375, 0.1758, 0.7735], ["O", 0.3219, 0.5113, 0.4722], ["Ta", 0.1815, 0.0155, 0.5932], ["Nb", 0.4999, 0.0172, 0.9345], ["O", 0.5411, 0.7258, 0.8173], ["Ta", 0.1498, 0.7089, 0.5753], ["O", 0.5141, 0.1316, 0.7673], ["Nb", 0.7669, 0.8675, 0.9091], ["Ta", 0.5165, 0.4558, 0.6697], ["Ta", 0.998, 0.8493, 0.8354], ["O", 0.6375, 0.6109, 0.4698], ["O", 0.8677, 0.5587, 0.7567], ["Ta", 0.6437, 0.5189, 0.5141], ["O", 0.5117, 0.9439, 0.8097], ["Nb", 0.7916, 0.4026, 0.8028], ["O", 0.4001, 0.3543, 0.9787], ["O", 0.0099, 0.6966, 0.8548], ["O", 0.9998, 0.9765, 0.798], ["O", 0.2917, 0.1895, 0.9011], ["O", 0.6991, 0.9771, 0.7688], ["O", 0.5151, 0.5689, 0.6328], ["Nb", 0.3077, 0.5565, 0.8941], ["O", 0.4304, 0.1598, 0.9519], ["O", 0.2952, 0.0708, 0.8318]]}, "definitions": "The barrier for holes is the channel's valence edge less the insulator's, and that for electrons is the insulator's conduction edge less the channel's. By our own rule, the glass's valence edge passes over one filled level for every 20 anions, which in oxides usually puts it 0.2 to 0.7 eV under the highest, and with nitrogen can put it further. Its conduction edge passes over up to as many empty levels that are spread over fewer than ten atoms.", "run_times": ["r²SCAN and HSE06 on the channel's crystal in our DFT code (8 atoms): 28 s on 16 vCPUs (AMD EPYC).", "melt, quench and vibrations of the glass with PET-MAD, 6 runs (98 atoms): 1,525 to 1,622 s each on 4 vCPUs (AMD EPYC).", "r²SCAN relaxation of the glass in our DFT code, 6 runs (98 atoms): 204 to 607 s each on 16 vCPUs (AMD EPYC, Intel Xeon).", "levels of the glass in our DFT code, once with HSE06 and twice with dielectric-dependent PBE0, 6 runs (98 atoms): 235 to 574 s each on 16 vCPUs (AMD EPYC, Intel Xeon).", "melt and quench of the insulator on the channel with PET-MAD, 10 runs (233 atoms): 702 to 1,533 s each on 16 vCPUs (AMD EPYC, Intel Xeon).", "r²SCAN relaxation of the stack in our DFT code, 10 runs (233 atoms): 238 to 518 s each on 16 vCPUs (AMD EPYC, Intel Xeon)."]}